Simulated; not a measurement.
{"formula": "Ca5MgTe6", "space_group": "C2/m", "property": "point defect", "of": {"defect": "F on Te's site", "site": ["Te", "4i", 0.2592, 0, 0.7438]}, "method": {"name": "HSE06 supercell at one k-point, with the atoms held where r²SCAN+rVV10 left them after a search in PBEsol, and corrected for its size", "program": "VASP 6.6.1, with our DFT code for the band gap and the permittivities, and pydefect 0.10.1 for the correction"}, "notes": ["Charges from +1 to −1 were calculated, in a supercell of 48 atoms whose images lie 11.8 Å apart. There, at one mean-value k-point, away from Γ, VASP relaxed 13 defect structures with PBEsol, and then, with r²SCAN+rVV10, the best at each charge that the defect held. A relaxation stops, often at its first step in the second functional, once it is predicted to gain under 4 meV more in the first or 8 meV in the second, and that gain is counted. One that runs out of steps may have up to 50 meV left. The size correction (after Kumagai and Oba) uses a static permittivity of 13.2 to 13.5 by axis. Of two sites it is on the one that is lowest at a charge of +1, by 0.08 eV in PBEsol. Its other charges were started only there, and on another site its levels may differ.", "Only the nearest neighbours are listed, so longer bonds may be left out.", "The remaining notes are on the crystal's structure and ground state.", "The gap in r²SCAN+rVV10 is typically 20 to 30% too narrow, by our tests.", "With spin–orbit coupling a gap in r²SCAN+rVV10 is usually too narrow, so it needn't be nearer the real one than the gap without."], "structure": {"cell": {"a": 7.693, "b": 13.328, "c": 7.691, "beta": 109.49}, "sites": [["Ca", "2a", 0, 0, 0], ["Ca", "4g", 0, 0.3307, 0], ["Ca", "4h", 0, 0.166, 0.5], ["Mg", "2d", 0, 0.5, 0.5], ["Te", "4i", 0.2592, 0, 0.7438], ["Te", "8j", 0.2425, 0.3384, 0.7435]], "relaxed_in": "r²SCAN+rVV10", "starting_structure": "a calculated one from the Alexandria database"}, "values": {"host_band_gap_eV": 2.37, "stable_charges": [1, -1], "further_charges_may_be_stable": true, "transition_levels": [{"charges": "+1/-1", "above_valence_band_eV": 2.16, "below_conduction_band_eV": 0.21}]}, "ground_state": {"method": "r²SCAN+rVV10", "program": "our DFT code", "energy_above_hull_meV_per_atom": 21, "magnetic_order": "none"}, "repeats": [{"of": "the study of a defect in HSE06", "report": ["Our DFT code repeated one HSE06 run for each charge that counts, on the structure that was picked from VASP's runs, with its own PAW files. Counting from the valence-band top, it has (+1/−1) at 2.15 eV (2.16 eV). VASP's values are in brackets. The gap, the step from the supercell's k-point to the true valence-band top and the permittivity weren't repeated. Our DFT code's orbitals weren't examined, so VASP's runs decide which states count."], "run_times": {"this_calculation": ["Our DFT code, HSE06 single point, 4 runs (48 atoms, 1 k-point): from 62 s (charged cell) to 3.5 min (spin-polarised) on 16 vCPUs, summing to 9.1 min.", "pydefect, finite-size charge corrections, 2 runs: 3 to 4 s each on 4 vCPUs (Intel Xeon).", "Our DFT code, r²SCAN+rVV10 single point with band energies (12 atoms, 4×4×4 k-mesh, bands at 26 k-points): 16 s on 16 vCPUs (Intel Xeon).", "Together these used 2.5 vCPU-hours."]}}], "notes_on_the_results": {"notes": ["VASP then ran HSE06 on three of the defect's structures and on the perfect cell, with the atoms held. Those are the states that were stable in r²SCAN or might become so, and the hybrid hasn't tested any other charge. The valence-band top is the perfect cell's highest level, moved by r²SCAN's step from its k-point to the true top, and the gap of 2.4 eV is HSE06's by our DFT code. These values leave out spin–orbit coupling, which narrows the ground state's gap by 0.27 eV.", "As the Fermi level rises through the gap, the defect's charge goes from +1 to −1. (+1/−1) lies 2.16 eV above the valence-band top and 0.21 eV below the conduction-band bottom. It takes more than one electron at once, but there the charge 0 lies 0.05 eV higher, so near that a negative U isn't shown.", "Counting from the valence-band top, the study from r²SCAN+rVV10's energies, in the same gap, has (+1/0) at 2.10 eV; (0/−1) at 2.17 eV.", "At a charge of +1, it has 3 Ca at 2.35 to 2.39 Å, where Te had 1 Mg at 3.04 Å and 5 Ca at 3.15 to 3.24 Å (of which 2 Ca are now 4.15 to 4.24 Å away and 1 Mg is now 4.37 Å away), and lies 1.2 Å off the site. At a charge of −1, it has 3 Ca at 2.27 to 2.31 Å, where Te had 1 Mg at 3.04 Å and 5 Ca at 3.15 to 3.24 Å (of which 2 Ca are now 4.17 to 4.28 Å away and 1 Mg is now 3.49 Å away), and lies 1.6 Å off the site, and one Mg atom has moved 1.0 Å towards the defect's site."], "on_the_method": {"known_error": "Twenty donors' levels were 0.13 eV from measured ones on average, but the eight deeper than 0.1 eV were 0.3 off and the worst 1.2."}}, "run_times": {"this_property": ["Our DFT code, r²SCAN single point, 2 runs (12 atoms): 12 s (3×3×3 k-mesh) and 20 s (5×5×5 k-mesh) on 4 vCPUs (AMD EPYC).", "Our DFT code, r²SCAN single point with band energies (12 atoms, 3×3×3 k-mesh, bands at 73 k-points): 13 s on 16 vCPUs (AMD EPYC).", "Our DFT code, r²SCAN single point with band energies, 2 runs (12 atoms, 3×3×3 k-mesh): 17 s (bands at 23 k-points) and 18 s (bands at 32 k-points) on 4 vCPUs (AMD EPYC).", "Our DFT code, HSE06 single point with band energies, 2 runs (12 atoms, 3×3×3 k-mesh): 82 s (bands at 1 k-point) and 2.7 min (bands at 3 k-points) on 16 vCPUs (AMD EPYC).", "Our DFT code, r²SCAN single point with band energies (12 atoms, 4×4×4 k-mesh, bands at 4 k-points): 11 s on 4 vCPUs (AMD EPYC).", "Our DFT code, r²SCAN DFPT Γ-point phonons, permittivity and Born charges with their ground state (12 atoms, 36 k-points, further k-points of its own for the field's response): 73 s on 16 vCPUs (AMD EPYC).", "pydefect, finite-size charge corrections, 13 runs: 2 to 3 s each on 4 vCPUs, summing to 31 s.", "Its runs, timed or not, include those on the perfect crystal, and the semilocal search for the defect's structures."]}}